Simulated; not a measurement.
{"series": "Wet etching of HfF₃–OSi(OH)₃, with 3 further water molecules", "what_changes": "the etchant", "about": "These values are gathered from the members' own records, and the series may have further members that aren't given here. A pair of members is compared in the methods that have both. The methods disagree on it if two put it in opposite orders, each by more than any stated margin, and it's otherwise too close to tell if one is within that margin. Signs are counted likewise. A percentage is null where the mean size is within the margin. Agreement between methods doesn't show that they're right.", "quantities": [{"quantity": "the free-energy barrier at 25 °C, in kJ/mol, as the largest rise from the separate reactants, their complex or an intermediate", "methods_and_checks": ["Each cluster is a free molecule, whose name gives the bond that breaks after a dash, or as atoms 1 and 2 of its SMILES, and one step's rate isn't a film's etch rate. The functionals' values are def2-TZVPD single points by PySCF 2.15.1, in SMD water unless another continuum is named, on B3LYP-D4's structures, which a learned potential proposed, and with B3LYP-D4's vibrations. Any CCSD(T) is Psi4 1.11's DLPNO, with MP2's correction to the basis limit and ωB97M-V's solvation. The separate reactants are the cluster alone, and the etchant with its waters, each at 1 mol/L but for water, which is pure. Every method's barrier is along the path whose top is the lowest found by ωB97M-V, though it may start from a minimum beside that path, and every method's highest free energy is on that same path, which needn't be the lowest by the other methods. These calculations missed their check against measurements. ωB97M-V's barriers are 13 kJ/mol (17%) off on average for molecules in water, and order 49 of 53 clearly different pairs rightly, but its differences are about as far off as the measured ones are large. Against films' etch rates it's 27 kJ/mol (30%) off for Si, Ge and their compounds, and 44 (54%) too low for metals' oxides. It orders only 24 of 35 clear pairs of films rightly, and wrongly makes nitride faster than silica in dilute HF, and Ge slower than Si in H₂O₂.", "A metal starts with at most four neighbours here, fewer than it has in many solids, and so may react far more easily than its film. Its levels include its uptake of water, which is taken to be fast, so they aren't like for like with a nonmetal's. It can take up only the case's own few waters, which it shares with any second metal, so it may still have too few.", {"for": ["OH⁻", "H₃O⁺ (hydrolysis)"], "about": "Water's own path also runs in such a bath, so a barrier above water's doesn't mean that this etchant slows the step."}, {"for": ["HF with H₃O⁺", "HCl"], "about": "The etchant's parts start together, and the cost of bringing them together from a dilute bath is left out."}], "members": [{"member": "water", "note": "Hydrolysis.", "ωB97M-V": 58.3, "PBE0-D3(BJ)": 64.0, "r²SCAN-D4": 57.0, "LC-ωPBE-D3(BJ)": 62.0, "ωB97M-V in C-PCM": 59.4}, {"member": "OH⁻", "note": "Hydrolysis.", "ωB97M-V": 51.5, "PBE0-D3(BJ)": 45.4, "r²SCAN-D4": 47.0, "LC-ωPBE-D3(BJ)": 50.4, "ωB97M-V in C-PCM": 69.5}, {"member": "H₃O⁺ (hydrolysis)", "note": "Hydrolysis. Its record lists a doubt.", "ωB97M-V": 10.2, "PBE0-D3(BJ)": 31.0, "r²SCAN-D4": 18.1, "LC-ωPBE-D3(BJ)": 19.5, "ωB97M-V in C-PCM": 0.0}, {"member": "HF", "note": "Binding first.", "ωB97M-V": 31.1, "PBE0-D3(BJ)": 37.1, "r²SCAN-D4": 35.8, "LC-ωPBE-D3(BJ)": 34.5, "ωB97M-V in C-PCM": 23.6}, {"member": "F⁻", "note": "Binding first.", "ωB97M-V": 52.8, "PBE0-D3(BJ)": 56.9, "r²SCAN-D4": 50.4, "LC-ωPBE-D3(BJ)": 55.1, "ωB97M-V in C-PCM": 53.7}, {"member": "HF₂⁻", "note": "Binding first.", "ωB97M-V": 37.7, "PBE0-D3(BJ)": 47.4, "r²SCAN-D4": 40.3, "LC-ωPBE-D3(BJ)": 44.6, "ωB97M-V in C-PCM": 40.4}, {"member": "HF with H₃O⁺", "note": "Binding first. Its zero leaves out the coming together of HF and H₃O⁺ from a dilute bath, whose free energy is +21 kJ/mol by ωB97M-V at 1 mol/L, from three waters round each. Its record lists a doubt.", "ωB97M-V": 26.1, "PBE0-D3(BJ)": 47.5, "r²SCAN-D4": 32.7, "LC-ωPBE-D3(BJ)": 36.5, "ωB97M-V in C-PCM": 23.0}, {"member": "H₃PO₄", "note": "Binding first.", "ωB97M-V": 35.8, "PBE0-D3(BJ)": 46.1, "r²SCAN-D4": 40.3, "LC-ωPBE-D3(BJ)": 42.0, "ωB97M-V in C-PCM": 48.1}, {"member": "HCl", "note": "Binding first. Its zero leaves out the coming together of Cl⁻ and H₃O⁺ from a dilute bath, whose free energy is +22 kJ/mol by ωB97M-V at 1 mol/L, from three waters round each.", "ωB97M-V": 39.1, "PBE0-D3(BJ)": 44.7, "r²SCAN-D4": 41.7, "LC-ωPBE-D3(BJ)": 41.8, "ωB97M-V in C-PCM": 43.2}, {"member": "H₂O₂, keeping its O–O bond", "note": "Binding first. Its record lists a doubt.", "ωB97M-V": 35.3, "PBE0-D3(BJ)": 46.9, "r²SCAN-D4": 30.1, "LC-ωPBE-D3(BJ)": 45.8, "ωB97M-V in C-PCM": 51.1}], "agreement": {"margin": 4.0, "all methods": {"on_each_member's_sign": {"agree": 9, "disagree": 0, "too_close_to_tell": 1}, "on_each_pair's_order": {"agree": 25, "disagree": 6, "too_close_to_tell": 14}}, "PBE0-D3(BJ) against ωB97M-V": {"on_each_member's_sign": {"agree": 10, "disagree": 0}, "on_each_pair's_order": {"agree": 28, "disagree": 1, "too_close_to_tell": 16}, "mean_difference": 8.91, "mean_absolute_difference_as_percent_of_the_mean_size": 26.8, "mean_absolute_difference_in_changes_between_members_as_percent_of_their_mean_size": 56.0}, "r²SCAN-D4 against ωB97M-V": {"on_each_member's_sign": {"agree": 10, "disagree": 0}, "on_each_pair's_order": {"agree": 35, "disagree": 1, "too_close_to_tell": 9}, "mean_difference": 1.55, "mean_absolute_difference_as_percent_of_the_mean_size": 11.2, "mean_absolute_difference_in_changes_between_members_as_percent_of_their_mean_size": 33.8}, "LC-ωPBE-D3(BJ) against ωB97M-V": {"on_each_member's_sign": {"agree": 10, "disagree": 0}, "on_each_pair's_order": {"agree": 37, "disagree": 0, "too_close_to_tell": 8}, "mean_difference": 5.43, "mean_absolute_difference_as_percent_of_the_mean_size": 15.0, "mean_absolute_difference_in_changes_between_members_as_percent_of_their_mean_size": 28.2}, "ωB97M-V in C-PCM against ωB97M-V": {"on_each_member's_sign": {"agree": 9, "disagree": 0, "too_close_to_tell": 1}, "on_each_pair's_order": {"agree": 35, "disagree": 1, "too_close_to_tell": 9}, "mean_difference": 3.41, "mean_absolute_difference_as_percent_of_the_mean_size": 20.0, "mean_absolute_difference_in_changes_between_members_as_percent_of_their_mean_size": 68.7}}}, {"quantity": "the path's highest free energy above the separate reactants at 25 °C, in kJ/mol", "methods_and_checks": ["Each cluster is a free molecule, whose name gives the bond that breaks after a dash, or as atoms 1 and 2 of its SMILES, and one step's rate isn't a film's etch rate. The functionals' values are def2-TZVPD single points by PySCF 2.15.1, in SMD water unless another continuum is named, on B3LYP-D4's structures, which a learned potential proposed, and with B3LYP-D4's vibrations. Any CCSD(T) is Psi4 1.11's DLPNO, with MP2's correction to the basis limit and ωB97M-V's solvation. The separate reactants are the cluster alone, and the etchant with its waters, each at 1 mol/L but for water, which is pure. Every method's barrier is along the path whose top is the lowest found by ωB97M-V, though it may start from a minimum beside that path, and every method's highest free energy is on that same path, which needn't be the lowest by the other methods. These calculations missed their check against measurements. ωB97M-V's barriers are 13 kJ/mol (17%) off on average for molecules in water, and order 49 of 53 clearly different pairs rightly, but its differences are about as far off as the measured ones are large. Against films' etch rates it's 27 kJ/mol (30%) off for Si, Ge and their compounds, and 44 (54%) too low for metals' oxides. It orders only 24 of 35 clear pairs of films rightly, and wrongly makes nitride faster than silica in dilute HF, and Ge slower than Si in H₂O₂.", "A metal starts with at most four neighbours here, fewer than it has in many solids, and so may react far more easily than its film. Its levels include its uptake of water, which is taken to be fast, so they aren't like for like with a nonmetal's. It can take up only the case's own few waters, which it shares with any second metal, so it may still have too few.", {"for": ["OH⁻", "H₃O⁺ (hydrolysis)"], "about": "Water's own path also runs in such a bath, so a barrier above water's doesn't mean that this etchant slows the step."}, {"for": ["HF with H₃O⁺", "HCl"], "about": "The etchant's parts start together, and the cost of bringing them together from a dilute bath is left out."}], "members": [{"member": "water", "ωB97M-V": -33.1, "PBE0-D3(BJ)": -14.5, "r²SCAN-D4": -33.9, "LC-ωPBE-D3(BJ)": -23.3, "ωB97M-V in C-PCM": -69.9}, {"member": "OH⁻", "ωB97M-V": -90.8, "PBE0-D3(BJ)": -79.7, "r²SCAN-D4": -91.6, "LC-ωPBE-D3(BJ)": -80.7, "ωB97M-V in C-PCM": -128.6}, {"member": "H₃O⁺ (hydrolysis)", "ωB97M-V": -48.0, "PBE0-D3(BJ)": -13.3, "r²SCAN-D4": -38.5, "LC-ωPBE-D3(BJ)": -29.5, "ωB97M-V in C-PCM": -83.6}, {"member": "HF", "ωB97M-V": -48.9, "PBE0-D3(BJ)": -28.5, "r²SCAN-D4": -45.3, "LC-ωPBE-D3(BJ)": -39.0, "ωB97M-V in C-PCM": -87.2}, {"member": "F⁻", "ωB97M-V": -62.1, "PBE0-D3(BJ)": -45.9, "r²SCAN-D4": -65.2, "LC-ωPBE-D3(BJ)": -50.3, "ωB97M-V in C-PCM": -114.7}, {"member": "HF₂⁻", "ωB97M-V": -53.5, "PBE0-D3(BJ)": -38.9, "r²SCAN-D4": -58.7, "LC-ωPBE-D3(BJ)": -41.7, "ωB97M-V in C-PCM": -103.9}, {"member": "HF with H₃O⁺", "ωB97M-V": -40.3, "PBE0-D3(BJ)": -3.4, "r²SCAN-D4": -27.0, "LC-ωPBE-D3(BJ)": -21.0, "ωB97M-V in C-PCM": -75.4}, {"member": "H₃PO₄", "ωB97M-V": -54.1, "PBE0-D3(BJ)": -36.6, "r²SCAN-D4": -51.0, "LC-ωPBE-D3(BJ)": -46.0}, {"member": "HCl", "ωB97M-V": -43.1, "PBE0-D3(BJ)": -22.2, "r²SCAN-D4": -35.6, "LC-ωPBE-D3(BJ)": -33.2, "ωB97M-V in C-PCM": -68.3}, {"member": "H₂O₂, keeping its O–O bond", "ωB97M-V": -43.0, "PBE0-D3(BJ)": -20.6, "r²SCAN-D4": -49.5, "LC-ωPBE-D3(BJ)": -27.5, "ωB97M-V in C-PCM": -66.8}]}, {"quantity": "the free energy of the whole reaction with the neutral reagent, between separate molecules with no explicit water at 25 °C, in kJ/mol", "methods_and_checks": ["Each cluster is a free molecule, whose name gives the bond that breaks after a dash, or as atoms 1 and 2 of its SMILES, and one step's rate isn't a film's etch rate. The functionals' values are def2-TZVPD single points by PySCF 2.15.1, in SMD water unless another continuum is named, on B3LYP-D4's structures, which a learned potential proposed, and with B3LYP-D4's vibrations. Any CCSD(T) is Psi4 1.11's DLPNO, with MP2's correction to the basis limit and ωB97M-V's solvation. The separate reactants are the cluster alone, and the etchant with its waters, each at 1 mol/L but for water, which is pure.", "Against eight measured equilibria, ωB97M-V's net reactions are 28 kJ/mol (109%) too favourable for the four in which HF replaces a borate's OH, and 6 (47%) off on average for the rest.", {"for": ["HF"], "about": "Against the NBS tables (Wagman et al., J. Phys. Chem. Ref. Data 11, Suppl. 2, 1982), ωB97M-V in SMD hydrates a lone HF 14 kJ/mol (43%) too weakly, and a water 4 kJ/mol (16%) too strongly, which by itself makes the side with HF too high."}], "members": [{"member": "water", "ωB97M-V": 4.8, "PBE0-D3(BJ)": 5.1, "r²SCAN-D4": 2.8, "LC-ωPBE-D3(BJ)": 6.4, "CCSD(T)": 7.8, "ωB97M-V in C-PCM": 3.8}, {"member": "HF", "ωB97M-V": -36.7, "PBE0-D3(BJ)": -35.3, "r²SCAN-D4": -41.2, "LC-ωPBE-D3(BJ)": -37.6, "CCSD(T)": -33.5, "ωB97M-V in C-PCM": -28.5}, {"member": "H₃PO₄", "ωB97M-V": -3.8, "PBE0-D3(BJ)": -3.8, "r²SCAN-D4": -3.0, "LC-ωPBE-D3(BJ)": -5.4, "CCSD(T)": -3.4, "ωB97M-V in C-PCM": 8.6}, {"member": "HCl", "ωB97M-V": -8.5, "PBE0-D3(BJ)": -12.3, "r²SCAN-D4": -13.0, "LC-ωPBE-D3(BJ)": -5.1, "CCSD(T)": -5.3, "ωB97M-V in C-PCM": -8.9}, {"member": "H₂O₂, keeping its O–O bond", "ωB97M-V": 5.9, "PBE0-D3(BJ)": 8.8, "r²SCAN-D4": -1.6, "LC-ωPBE-D3(BJ)": 11.9, "CCSD(T)": 3.1, "ωB97M-V in C-PCM": 3.2}], "agreement": {"margin": 4.0, "all methods": {"on_each_member's_sign": {"agree": 2, "disagree": 1, "too_close_to_tell": 2}, "on_each_pair's_order": {"agree": 6, "disagree": 3, "too_close_to_tell": 1}}, "PBE0-D3(BJ) against ωB97M-V": {"on_each_member's_sign": {"agree": 4, "disagree": 0, "too_close_to_tell": 1}, "on_each_pair's_order": {"agree": 9, "disagree": 0, "too_close_to_tell": 1}, "mean_difference": 0.16, "mean_absolute_difference_as_percent_of_the_mean_size": 14.1, "mean_absolute_difference_in_changes_between_members_as_percent_of_their_mean_size": 15.0}, "r²SCAN-D4 against ωB97M-V": {"on_each_member's_sign": {"agree": 2, "disagree": 0, "too_close_to_tell": 3}, "on_each_pair's_order": {"agree": 8, "disagree": 0, "too_close_to_tell": 2}, "mean_difference": -3.54, "mean_absolute_difference_as_percent_of_the_mean_size": 32.3, "mean_absolute_difference_in_changes_between_members_as_percent_of_their_mean_size": 19.4}, "LC-ωPBE-D3(BJ) against ωB97M-V": {"on_each_member's_sign": {"agree": 4, "disagree": 0, "too_close_to_tell": 1}, "on_each_pair's_order": {"agree": 8, "disagree": 0, "too_close_to_tell": 2}, "mean_difference": 1.7, "mean_absolute_difference_as_percent_of_the_mean_size": 22.6, "mean_absolute_difference_in_changes_between_members_as_percent_of_their_mean_size": 19.8}, "CCSD(T) against ωB97M-V": {"on_each_member's_sign": {"agree": 3, "disagree": 0, "too_close_to_tell": 2}, "on_each_pair's_order": {"agree": 8, "disagree": 0, "too_close_to_tell": 2}, "mean_difference": 1.4, "mean_absolute_difference_as_percent_of_the_mean_size": 21.1, "mean_absolute_difference_in_changes_between_members_as_percent_of_their_mean_size": 15.0}, "ωB97M-V in C-PCM against ωB97M-V": {"on_each_member's_sign": {"agree": 2, "disagree": 0, "too_close_to_tell": 3}, "on_each_pair's_order": {"agree": 7, "disagree": 2, "too_close_to_tell": 1}, "mean_difference": 3.3, "mean_absolute_difference_as_percent_of_the_mean_size": 41.4, "mean_absolute_difference_in_changes_between_members_as_percent_of_their_mean_size": 40.0}}}]}